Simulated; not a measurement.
{"material": "amorphous Zr₅₇Ti₂₂Y₂₁ oxide", "family": "amorphous high-κ oxides", "design": {"base": "Zr", "second": "Y", "second_percent": 21, "third": "Ti", "third_percent": 22, "fourth": null, "fourth_percent": 0, "nitrogen": 0}, "nominal_atomic_percent": {"O": 65.46, "Ti": 7.6, "Y": 7.25, "Zr": 19.69}, "method": "The learned potential PET-MAD-S 1.6 cooled 6 melts of about 101 atoms (starting temperature 3700 to 4300 K) at 81 to 95 K/ps, with its pressure corrected to DFT's, to 45% of their starting temperature, and then to 300 K in a few ps. r²SCAN+rVV10 then relaxed each glass's atoms and volume at 0 K. Springs kept the hot anions from pairing. So fast a quench leaves more disorder than a real glass has, and the composition may really crystallise or unmix. VASP then calculated the cells in r²SCAN+rVV10 at one k-point, without spin. A cell counts as relaxed if no force is over 0.15 eV/Å. A learned potential proposes how the ions follow a strain or a field, and directions in which it slides are pinned. That can leave one cell's modulus a fifth too high. The moduli are Voigt's averages, an upper bound. Neighbours are counted within 1.32 times the cation's usual distance to its three nearest anions, and their means are over the cations. The mean bond length averages each kind of bond's median. The formation energy is from the elements' crystals and molecules, whose runs had their own cutoff and k-meshes, with no correction. The electrons' responses are plain r²SCAN's. The spectrum is of independent electrons on a finer mesh, with the empty bands raised by HSE06's shift. Tauc's line is fitted where α is 30,000 to 200,000 per cm, and no gap is given where it ends well below the cells' lowest transitions. The index is at 633 nm, from ε∞ in a finite field, with that spectrum's dispersion.", "check_against_measurements": {"summary": "Against measurements on dense films and bulk glasses of oxides and oxynitrides, this method's mean error, and its root-mean-square error in a change, were: density 1% low and 5% (45 cases); Young's modulus 18% low and 21% (29 cases); index 1% high and 3% (34 cases); dielectric constant κ 3% low and 37% (76 cases); Tauc gap 13% low and 23% (31 cases, and 1 with no value). Over amorphous materials of all sorts, they were 1% high and 2% for 50 bond lengths, and 1% high and 13% for 53 coordination numbers. No formation energy or thermal conductivity was compared.", "properties": {"density": {"bar": "met", "least_change_taken_as_resolved": "12%"}, "Young's modulus": {"bar": "missed, with an error in a change of 21% (23% among films), against a bar of 11% and 64% for predicting no change", "least_change_taken_as_resolved": "26%"}, "refractive index": {"bar": "missed, with an error in a change of 4.1% among films, against a bar of 3.5% and 19% for predicting no change", "least_change_taken_as_resolved": "7%"}, "dielectric constant κ": {"bar": "missed, with an error in a change of 37% (45% among films), against a bar of 15% and 90% for predicting no change", "least_change_taken_as_resolved": "57%"}, "Tauc gap": {"bar": "missed, with an error in a change of 23%, against a bar of 9% and 39% for predicting no change", "least_change_taken_as_resolved": "26%"}, "mean bond length": {"bar": "missed, with an error in a change of 2.7% among films, against a bar of 2% and 22% for predicting no change", "least_change_taken_as_resolved": "4%"}, "mean coordination number": {"bar": "missed, with an error in a change of 13% (15% among films), against a bar of 10% and 69% for predicting no change", "least_change_taken_as_resolved": "17%"}}}, "known_limit": "In the comparison with measurements, five of nine films with much La or Zr had a calculated κ of 1.6 to 1.8 times the measured one, though two of LaLuO₃ had a third too little. So a rise in κ that comes from adding either may not be real.", "density_g_per_cm3": {"mean": 5.125, "standard_error": 0.057, "cells": 6}, "youngs_modulus_gpa": {"mean": 129.156, "standard_error": 4.262, "cells": 6}, "refractive_index": {"mean": 2.179, "standard_error": 0.016, "cells": 4}, "static_dielectric_constant": {"mean": 23.369, "standard_error": 1.464, "cells": 4}, "tauc_gap_ev": {"mean": 4.434, "standard_error": 0.066, "cells": 4}, "mean_coordination": {"mean": 6.357, "standard_error": 0.08, "cells": 6}, "mean_bond_length_angstrom": {"mean": 2.136, "standard_error": 0.005, "cells": 6}, "formation_energy_ev_per_atom": {"mean": -3.638, "standard_error": 0.008, "cells": 6}, "reuss_lower_bound_on_youngs_modulus_gpa": 117.242, "neighbours": {"O": {"Ti": {"number": 0.631, "median_distance_angstrom": 1.925}, "Y": {"number": 0.774, "median_distance_angstrom": 2.31}, "Zr": {"number": 1.95, "median_distance_angstrom": 2.135}}, "Ti": {"O": {"number": 5.457, "median_distance_angstrom": 1.925}}, "Y": {"O": {"number": 7.0, "median_distance_angstrom": 2.31}}, "Zr": {"O": {"number": 6.467, "median_distance_angstrom": 2.135}}}, "spectrum": {"note": "Near and below the gap it includes the defect states that so fast a quench leaves.", "photon_energy_ev": [3.4, 3.9, 4.4, 4.9, 5.4, 5.9, 6.4, 6.9, 7.4], "epsilon_2": [0.0, 0.0, 0.013, 0.382, 1.552, 2.585, 3.397, 4.175, 5.1]}, "notes_on_the_results": {"remarks": ["HSE06's highest filled and lowest empty levels at Γ, which may be a defect's, lie 4.53, 4.24, 4.60, 4.74 eV apart in the cells. It puts the six levels on each side of the gap 1.22 eV further apart, on average, than r²SCAN does.", "Tauc's line is fitted to the cells' mean r²SCAN spectrum of independent electrons, raised by that much, where α is 30,000 to 200,000 cm⁻¹. α first reaches 10,000 cm⁻¹ at 4.70 eV and 100,000 cm⁻¹ at 5.20 eV.", "The cells' own indices are 2.141, 2.213, 2.164, 2.199, and those cells' mean density is 5.069 g/cm³."]}, "run_times": ["melt and quench on the learned potential PET-MAD-S 1.6 (with VASP's single points, to correct its pressure), 6 runs (99 to 104 atoms): 5,641 to 8,816 s each on 4 vCPUs (AMD EPYC).", "r²SCAN+rVV10 relaxation in VASP, 6 runs (99 to 104 atoms): 458 to 2,129 s each on 16 vCPUs (AMD EPYC, Intel Xeon).", "r²SCAN response to a field in VASP, 4 runs (99 to 104 atoms): 1,281 to 2,971 s each on 16 vCPUs (AMD EPYC, Intel Xeon).", "r²SCAN+rVV10 force constants in VASP, 4 runs (99 to 104 atoms): 698 to 1,546 s each on 16 vCPUs (AMD EPYC, Intel Xeon).", "r²SCAN+rVV10 elastic constants in VASP, 6 runs (99 to 104 atoms): 788 to 2,043 s each on 16 vCPUs (AMD EPYC, Intel Xeon).", "HSE06 levels in VASP, 4 runs (99 to 104 atoms): 227 to 583 s each on 16 vCPUs (AMD EPYC, Intel Xeon).", "r²SCAN optical spectrum in VASP, 4 runs (99 to 104 atoms): 818 to 1,468 s each on 16 vCPUs (AMD EPYC, Intel Xeon)."]}